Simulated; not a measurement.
{"formula": "Sc4Ir7Ga6", "space_group": "Im-3m", "property": "Bader charges", "method": {"name": "r²SCAN, with Bader's analysis of the density", "program": "our DFT code", "known_error": "In our tests on over 100 crystals, our DFT code's and VASP's mean charges of an element differed by 0.01 e in the median, and by about 0.3 e at most, in perchlorates, where our DFT code's match a calculation with all the electrons."}, "notes": ["Sites are numbered by element in the order of the structure's list, and are given only where an element's atoms differ by 0.05 e or more.", "A Bader charge is not an oxidation state: in a salt it's usually smaller, and in an alloy it also counts how the atoms share the space.", "Our own script averages the atoms' charges, and gives any maximum of the density on a bond between two like atoms of a non-metal or metalloid to those atoms.", "Electrons between the atoms, as in an electride, count as an atom's unless the density has a maximum there.", "The values leave out spin–orbit coupling."], "values": {"mean_charges_e": {"Sc": 1.68, "Ir": -1.15, "Ga": 0.22}, "charges_of_unlike_sites_e": {"Ir1": -1.47, "Ir2": -1.1}, "mean_basin_volumes_Å3": {"Sc": 10.3, "Ir": 20.9, "Ga": 13.9}}, "structure": {"cell": {"a": 8.15}, "sites": [["Sc", "8c", 0.25, 0.25, 0.25], ["Ir", "2a", 0, 0, 0], ["Ir", "12d", 0.25, 0, 0.5], ["Ga", "12e", 0.3083, 0, 0]], "relaxed_in": "r²SCAN", "starting_structure": "a calculated one from the Alexandria database"}, "ground_state": {"method": "r²SCAN", "program": "our DFT code", "energy_above_hull_meV_per_atom": 13, "magnetic_order": "none"}, "run_times": {"this_property": ["Our DFT code, r²SCAN single point with Bader charges (17 atoms, 7×7×7 k-mesh): 37 s on 4 vCPUs (AMD EPYC)."]}}